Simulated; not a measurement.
{"formula": "CaCu2S2", "space_group": "P-3m1", "property": "point defect", "of": {"defect": "F on S's site"}, "method": {"name": "HSE06 supercell at one k-point, with the atoms held where r²SCAN left them after a search in PBEsol, and corrected for its size", "program": "VASP 6.6.1, with our DFT code for the band gap and the permittivities, and pydefect 0.10.1 for the correction", "known_error": "Twenty donors' levels were 0.13 eV from measured ones on average, but the eight deeper than 0.1 eV were 0.3 off and the worst 1.2."}, "notes": ["Charges from +1 to −1 were calculated, in a supercell of 60 atoms whose images lie 10.1 Å apart. There, at one mean-value k-point, away from Γ, VASP relaxed twelve defect structures with PBEsol, and then, with r²SCAN, the best at each charge that the defect held. A relaxation stops, often at its first step in the second functional, once it is predicted to gain under 4 meV more in the first or 8 meV in the second, and that gain is counted. One that runs out of steps may have up to 50 meV left. The size correction (after Kumagai and Oba) uses a static permittivity of 12.3 to 13.0 by axis.", "Only the nearest neighbours are listed, so longer bonds may be left out.", "The remaining notes are on the crystal's structure and ground state.", "r²SCAN puts Cu's and Ag's filled d levels too high, so such a compound's gap is typically 0.6 to 1.1 eV too narrow, and can close."], "caution": "Some of these results are doubtful; see the notes after them.", "values": {"host_band_gap_eV": 2.42, "stable_charges": [1, -1], "transition_levels": [{"charges": "+1/-1", "above_valence_band_eV": 1.74, "below_conduction_band_eV": 0.68}]}, "structure": {"cell": {"a": 3.894, "c": 6.506}, "sites": [["Ca", "1a", 0, 0, 0], ["Cu", "2d", "1/3", "2/3", 0.3744], ["S", "2d", "1/3", "2/3", 0.7412]], "relaxed_in": "r²SCAN", "starting_structure": "a measured one from the Crystallography Open Database"}, "ground_state": {"method": "r²SCAN", "program": "our DFT code", "energy_above_hull_meV_per_atom": 17, "magnetic_order": "none"}, "notes_on_the_results": {"notes": ["VASP then ran HSE06 on three of the defect's structures and on the perfect cell, with the atoms held. Those are the states that were stable in r²SCAN or might become so, and the hybrid hasn't tested any other charge. The valence-band top is the perfect cell's highest level, moved by r²SCAN's step from its k-point to the true top, and the gap of 2.4 eV is HSE06's by our DFT code.", "As the Fermi level rises through the gap, the defect's charge goes from +1 to −1. (+1/−1) lies 1.74 eV above the valence-band top and 0.68 eV below the conduction-band bottom. It takes more than one electron at once (negative U), and there the charge 0 lies 0.16 eV higher.", "Counting from the valence-band top, the study from r²SCAN's energies, in the same gap, has (+1/−1) at 1.74 eV.", "At a charge of +1, it has 3 Ca at 2.30 Å, where S had 4 Cu at 2.37 Å and 3 Ca at 2.81 Å (of which 4 Cu are now 3.40 to 3.48 Å away), and lies 0.8 Å off the site, and 3 Cu atoms have moved 0.7 Å away from the defect's site. At a charge of −1, it has 3 Ca at 2.20 Å, where S had 4 Cu at 2.37 Å and 3 Ca at 2.81 Å (of which 4 Cu are now 3.06 to 3.37 Å away), and lies 1.4 Å off the site.", "HSE06 often makes so wide a gap too narrow, by a few tenths of an eV or, in the widest, by over 2 eV, so levels may lie further from one edge or both than is given, and one just inside the true gap may be missed.", "The remaining notes are on the crystal's structure and ground state.", "Only estimates put some other structures of this formula higher, so one may still be lower. They rest partly on a stored DFT result in our DFT code's r²SCAN+rVV10, shifted by a fit to the scale of our DFT code's r²SCAN, and partly on a structure that a learned potential relaxed, and DFT didn't."]}, "run_times": {"this_property": ["Our DFT code, r²SCAN single point (5 atoms, 144 k-points): 5 s on 4 vCPUs (AMD EPYC).", "Our DFT code, HSE06 single point with band energies (5 atoms, 144 k-points, bands at 2 k-points): 21 s on 16 vCPUs (AMD EPYC).", "Our DFT code, r²SCAN single point with band energies (5 atoms, 243 k-points, bands at 4 k-points): 5 s on 4 vCPUs (AMD EPYC).", "Our DFT code, r²SCAN DFPT Γ-point phonons, permittivity and Born charges with their ground state (5 atoms, 196 k-points, further k-points of its own for the field's response): 46 s on 4 vCPUs (AMD EPYC).", "pydefect, finite-size charge corrections, 13 runs: 2 to 3 s each on 4 vCPUs, summing to 30 s.", "Its runs, timed or not, include those on the perfect crystal, and the semilocal search for the defect's structures."]}}